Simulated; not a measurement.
{"material": "amorphous SiO₂/largely crystalline HfO₂ with an oxide layer of 50% Al and 50% Tm", "family": "dipole layers between amorphous silica and largely crystalline hafnia", "design": {"dopant": "Tm", "codopant": "Al", "share": 50}, "added_cations_1e14_per_cm2": {"Al": 3.63, "Tm": 3.63}, "method": "Learned potentials made this structure. NEP89 quenched the two films, and PET-MAD relaxed them, and then, with every mass set to 25 u, melted the middle of the stack at 5000 K, held it at 3200 K for 4.5 ps, cooled it to 1400 K in 9 ps and then to 100 K, and relaxed it. r²SCAN in our DFT code at 500 eV (PAW, Γ point, dipole correction) then relaxed it for up to 12 steps, towards 0.12 eV/Å. Atoms tagged 0 stayed where the potentials put them, and those tagged 2 moved as one body. The undoped stacks' and crystalline oxides' values were calculated beforehand in our DFT code, with the same PAW files. A threshold shift is the vacuum step of a blank, which is the same stack with a layer of HfO₂, less this stack's. The learned potential is poor for open 4f shells, so it melted Lu in place of Tm, and only the DFT relaxation tells the two apart. There Tm is trivalent, with its 4f electrons held in the core, so their levels are left out of the gap.", "check_against_measurements": "This method missed its check: for six elements, differences between mean shifts were 0.32 V off, where 0.25 was allowed and predicting no change gives 0.44. That supports a large change's direction, and not its size. The other quantities are unchecked. Measured with Al alone, in other stacks: +40 mV for each 10¹⁴/cm² (Suarez-Segovia et al., IEEE Electron Device Letters), and +0.12 V for 0.56 nm of its oxide (Zheng et al., IEEE Transactions on Electron Devices, 2022). No measured shift was compared for Tm.", "limits": "There is no silicon channel, gate metal or fixed charge, and the layer was put at the interface by hand. The potentials have no explicit long-range electrostatics. PET-MAD's energies favour large dipoles more than r²SCAN's do, so it probably exaggerates differences between layers. The slab's free faces can set its gap. The melt's height is fixed by an assumed volume for each oxide, which the added thickness mostly repeats.", "note": "This is one small glass. Its step scatters from glass to glass by 0.6 to 1.2 V, depending on the layer, so only the mean of many is a prediction. A state's shares are as our DFT code divides it among the atoms, and another division would give other shares.", "caution": "Some of these results are doubtful; see the notes after them.", "zero_of_the_shifts": "The blank only adds HfO₂ to HfO₂, which should shift nothing, yet its vacuum step lies 0.26 ± 0.05 V from that of the stack with no layer, for an unknown cause. So the zero of these shifts is unsure by about that much, and those from the blank were mostly more negative than the measured ones. This layer's mean shift is negative from the blank and positive from the stack with no layer, so the calculation doesn't show which way it moves a threshold.", "threshold_shift_of_all_cells_V": {"mean": -0.088, "standard_error": 0.086, "cells": 127, "mean_from_the_stack_with_no_layer": 0.173}, "r2SCAN": {"vacuum_step_hafnia_less_silica_eV": -0.739, "slab_gap_eV": 4.244, "highest_filled_state_shares": {"Si": 0.0, "O": 0.95, "Hf": 0.05, "Tm": 0.0, "Al": 0.0}, "lowest_empty_state_shares": {"Si": 0.04, "O": 0.55, "Hf": 0.34, "Tm": 0.06, "Al": 0.02}, "threshold_shift_V": -0.866, "largest_force_left_eV_per_angstrom": 0.099, "dopants": {"Al": {"effective_coordination_number": 4.41, "oxygen_bond_angstrom": 1.802, "share_of_its_oxygens_on_Si": 0.53, "share_of_its_oxygens_on_Hf": 0.53}, "Tm": {"effective_coordination_number": 5.35, "oxygen_bond_angstrom": 2.257, "share_of_its_oxygens_on_Si": 0.4, "share_of_its_oxygens_on_Hf": 0.65}}, "Si_O_Si_bridges": 40, "oxygens_on_one_Si": 16, "O_O_bonds": 0}, "structure_from_the_learned_potentials": {"cell_angstrom": [10.5, 10.5, 29.0], "elements": "Si Si O O Si O O Si O Si Si Si O O O O Si Si O O O O Si O O O O O Si O Si O O O O O Si O Si O Si O O O O O O O O O Si O Si Si Si Si O Si O O O O O Si Si O O O O O O Si O Hf O Hf O O O O O O O O O Hf O Hf Hf O O O O O O Hf Hf O Hf Hf O O O O O O Hf Hf O Hf Hf Hf O O Hf O Hf O O Hf O Hf O O Hf Hf O Hf O O O O O O Hf O O O O Hf O Hf O O O O O O O O Tm O Al Al O O Tm O Tm O Al Tm Al O", "tags": "01100001000110100010110101011010010101101011100000010111000111101101010122212111112121121221121211112112222111212221222222221211222111221122111111111111111111111111", "positions_angstrom": [[4.136, 7.156, 6.533], [6.928, 7.646, 12.714], [7.884, 3.591, 11.69], [8.192, 3.64, 8.851], [0.783, 10.255, 6.185], [3.46, 0.611, 9.217], [5.888, 6.121, 8.751], [4.074, 7.395, 12.21], [10.328, 5.417, 8.129], [1.398, 2.364, 6.678], [1.23, 7.497, 6.104], [7.35, 8.568, 15.585], [7.84, 8.055, 11.455], [1.045, 3.868, 6.254], [2.562, 4.423, 10.978], [9.166, 0.664, 9.05], [3.33, 0.616, 7.609], [4.938, 7.411, 9.148], [2.621, 7.925, 12.694], [4.761, 0.127, 7.07], [5.589, 3.835, 13.624], [7.251, 7.205, 16.491], [5.347, 4.935, 7.729], [3.284, 0.172, 11.983], [4.253, 4.158, 8.638], [1.124, 5.734, 12.878], [7.31, 9.97, 7.286], [10.417, 7.829, 12.177], [9.38, 8.505, 11.111], [4.71, 5.647, 6.413], [8.809, 3.71, 10.392], [0.608, 2.029, 8.059], [0.932, 1.259, 5.549], [1.266, 0.962, 10.473], [3.703, 7.352, 8.091], [4.225, 5.883, 12.837], [5.804, 9.42, 7.354], [5.276, 4.448, 11.006], [1.125, 7.402, 13.136], [8.168, 1.87, 6.904], [0.031, 1.45, 9.462], [9.794, 10.191, 6.781], [6.028, 9.529, 15.678], [5.396, 8.213, 12.702], [1.355, 6.538, 10.014], [0.265, 6.257, 5.66], [1.03, 7.616, 7.733], [5.348, 8.243, 6.286], [2.071, 10.156, 7.203], [5.714, 8.797, 8.858], [7.937, 3.423, 7.277], [9.885, 2.47, 10.518], [8.584, 0.428, 7.528], [2.948, 1.001, 10.668], [3.933, 3.9, 10.256], [3.705, 6.084, 16.288], [6.418, 3.913, 7.101], [10.377, 4.962, 6.567], [2.784, 7.264, 5.676], [4.282, 7.313, 10.611], [9.514, 10.086, 11.478], [9.838, 4.926, 10.886], [6.856, 5.982, 12.693], [0.256, 6.779, 8.898], [5.346, 3.863, 15.235], [8.485, 9.58, 16.09], [2.973, 2.084, 6.98], [9.669, 7.84, 9.624], [0.846, 8.879, 5.333], [9.315, 5.925, 14.808], [8.918, 4.305, 6.322], [5.573, 4.979, 12.49], [3.574, 0.249, 23.602], [10.194, 7.247, 22.139], [6.06, 1.997, 21.839], [9.856, 5.285, 19.083], [6.058, 5.496, 21.846], [4.982, 7.112, 19.995], [4.298, 7.384, 15.604], [1.174, 1.25, 16.323], [7.86, 5.614, 18.525], [1.463, 5.29, 18.956], [0.808, 8.995, 21.847], [0.826, 4.219, 15.344], [0.806, 5.498, 21.852], [1.329, 7.46, 18.112], [8.94, 1.365, 17.323], [2.281, 1.998, 23.231], [4.725, 1.981, 19.15], [8.822, 3.746, 23.608], [8.783, 2.002, 21.643], [7.507, 8.487, 19.056], [9.672, 0.403, 19.897], [3.536, 2.004, 21.647], [3.847, 4.649, 15.404], [10.193, 3.747, 22.136], [3.266, 1.529, 16.306], [8.521, 3.525, 15.077], [10.056, 2.554, 15.999], [8.772, 2.077, 19.211], [6.058, 8.996, 21.844], [3.415, 10.156, 15.228], [9.911, 3.553, 20.027], [3.534, 8.995, 21.65], [3.572, 3.746, 23.605], [8.78, 5.496, 21.651], [2.28, 5.496, 23.236], [3.915, 8.872, 19.376], [6.772, 1.93, 18.746], [9.29, 8.996, 19.428], [2.28, 8.995, 23.234], [10.303, 0.996, 12.712], [8.822, 0.249, 23.598], [8.821, 7.247, 23.609], [7.529, 8.995, 23.232], [10.215, 7.24, 19.86], [10.197, 0.247, 22.13], [6.381, 3.746, 23.657], [3.531, 5.496, 21.649], [7.531, 1.998, 23.228], [3.571, 7.246, 23.604], [4.946, 0.247, 22.133], [6.383, 0.249, 23.657], [1.131, 3.745, 23.663], [3.36, 5.442, 19.574], [7.529, 5.495, 23.234], [2.77, 8.887, 17.638], [8.254, 5.228, 16.377], [1.134, 0.248, 23.657], [1.131, 7.249, 23.667], [6.381, 7.247, 23.66], [3.769, 2.384, 10.79], [4.689, 0.564, 17.436], [2.512, 7.417, 19.72], [4.943, 3.746, 22.132], [8.783, 8.993, 21.649], [4.658, 3.866, 19.984], [5.317, 2.346, 15.768], [0.809, 1.999, 21.844], [4.944, 7.245, 22.133], [3.284, 2.646, 17.964], [6.384, 7.015, 18.426], [9.397, 3.823, 17.567], [2.097, 6.316, 16.495], [2.977, 2.009, 14.254], [0.365, 2.961, 12.961], [6.343, 4.768, 16.073], [1.127, 10.365, 13.613], [5.202, 8.552, 17.882], [0.056, 9.004, 17.832], [9.186, 4.443, 13.214], [9.537, 1.057, 14.536], [1.065, 5.282, 11.097], [4.339, 9.042, 16.335], [4.346, 5.844, 17.791], [7.642, 8.144, 14.049], [6.78, 0.852, 16.674], [4.573, 0.19, 20.036], [0.095, 9.897, 15.706], [10.165, 6.31, 17.221], [2.85, 0.295, 13.672], [2.177, 3.868, 13.724], [0.462, 6.019, 15.613], [0.803, 7.658, 14.707]]}, "structure_after_r2SCAN": {"cell_angstrom": [10.5, 10.5, 29.0], "elements": "Si Si O O Si O O Si O Si Si Si O O O O Si Si O O O O Si O O O O O Si O Si O O O O O Si O Si O Si O O O O O O O O O Si O Si Si Si Si O Si O O O O O Si Si O O O O O O Si O Hf O Hf O O O O O O O O O Hf O Hf Hf O O O O O O Hf Hf O Hf Hf O O O O O O Hf Hf O Hf Hf Hf O O Hf O Hf O O Hf O Hf O O Hf Hf O Hf O O O O O O Hf O O O O Hf O Hf O O O O O O O O Tm O Al Al O O Tm O Tm O Al Tm Al O", "tags": "01100001000110100010110101011010010101101011100000010111000111101101010122212111112121121221121211112112222111212221222222221211222111221122111111111111111111111111", "positions_angstrom": [[4.136, 7.156, 6.533], [6.942, 7.604, 12.624], [7.92, 3.57, 11.66], [8.192, 3.64, 8.851], [0.783, 10.255, 6.185], [3.46, 0.611, 9.217], [5.888, 6.121, 8.751], [4.092, 7.331, 12.205], [10.328, 5.417, 8.129], [1.398, 2.364, 6.678], [1.23, 7.497, 6.104], [7.383, 8.431, 15.448], [7.807, 8.032, 11.341], [1.045, 3.868, 6.254], [2.574, 4.417, 10.95], [9.166, 0.664, 9.05], [3.33, 0.616, 7.609], [4.938, 7.411, 9.148], [2.631, 7.864, 12.658], [4.761, 0.127, 7.07], [5.68, 3.748, 13.514], [7.295, 7.039, 16.294], [5.347, 4.935, 7.729], [3.324, 0.067, 11.909], [4.253, 4.158, 8.638], [1.125, 5.701, 12.826], [7.31, 9.97, 7.286], [10.406, 7.798, 12.118], [9.357, 8.472, 11.059], [4.71, 5.647, 6.413], [8.832, 3.704, 10.364], [0.608, 2.029, 8.059], [0.932, 1.259, 5.549], [1.263, 0.918, 10.463], [3.703, 7.352, 8.091], [4.256, 5.799, 12.782], [5.804, 9.42, 7.354], [5.305, 4.385, 10.947], [1.117, 7.375, 13.075], [8.168, 1.87, 6.904], [0.039, 1.43, 9.453], [9.794, 10.191, 6.781], [6.058, 9.38, 15.49], [5.41, 8.161, 12.681], [1.376, 6.556, 9.995], [0.265, 6.257, 5.66], [1.03, 7.616, 7.733], [5.348, 8.243, 6.286], [2.071, 10.156, 7.203], [5.714, 8.797, 8.858], [7.937, 3.423, 7.277], [9.92, 2.48, 10.478], [8.584, 0.428, 7.528], [2.945, 0.964, 10.663], [3.939, 3.867, 10.242], [3.76, 5.936, 16.099], [6.418, 3.913, 7.101], [10.377, 4.962, 6.567], [2.784, 7.264, 5.676], [4.288, 7.283, 10.602], [9.491, 10.048, 11.404], [9.87, 4.915, 10.84], [6.876, 5.952, 12.595], [0.256, 6.779, 8.898], [5.417, 3.725, 15.116], [8.476, 9.441, 16.044], [2.973, 2.084, 6.98], [9.655, 7.816, 9.578], [0.846, 8.879, 5.333], [9.355, 5.846, 14.676], [8.918, 4.305, 6.322], [5.627, 4.921, 12.419], [3.706, 0.016, 23.371], [10.326, 7.014, 21.907], [6.192, 1.765, 21.607], [9.946, 5.082, 18.922], [6.19, 5.264, 21.614], [5.084, 6.893, 19.785], [4.345, 7.23, 15.396], [1.255, 1.142, 16.18], [7.953, 5.451, 18.355], [1.547, 5.074, 18.736], [0.941, 8.762, 21.615], [0.862, 4.127, 15.15], [0.938, 5.265, 21.62], [1.408, 7.272, 17.943], [9.098, 1.171, 17.147], [2.413, 1.765, 22.999], [4.839, 1.765, 18.979], [8.954, 3.513, 23.376], [8.915, 1.77, 21.411], [7.557, 8.297, 18.87], [9.786, 0.168, 19.692], [3.668, 1.772, 21.415], [3.902, 4.482, 15.252], [10.326, 3.514, 21.904], [3.353, 1.388, 16.174], [8.589, 3.407, 14.946], [10.158, 2.443, 15.855], [8.886, 1.851, 19.042], [6.191, 8.763, 21.612], [3.452, 10.01, 15.1], [10.048, 3.318, 19.809], [3.666, 8.762, 21.418], [3.704, 3.514, 23.373], [8.912, 5.263, 21.419], [2.412, 5.263, 23.004], [4.006, 8.656, 19.181], [6.893, 1.714, 18.55], [9.344, 8.771, 19.236], [2.412, 8.763, 23.002], [10.326, 0.903, 12.654], [8.954, 0.017, 23.366], [8.953, 7.014, 23.377], [7.661, 8.763, 23.0], [10.322, 7.042, 19.668], [10.329, 0.015, 21.898], [6.513, 3.513, 23.425], [3.663, 5.263, 21.417], [7.663, 1.765, 22.996], [3.703, 7.013, 23.372], [5.079, 0.015, 21.901], [6.516, 0.016, 23.425], [1.263, 3.513, 23.431], [3.444, 5.2, 19.351], [7.661, 5.263, 23.002], [2.845, 8.717, 17.467], [8.322, 5.076, 16.231], [1.266, 0.015, 23.425], [1.263, 7.016, 23.435], [6.513, 7.015, 23.428], [3.734, 2.364, 10.823], [4.791, 0.408, 17.258], [2.618, 7.178, 19.52], [5.075, 3.514, 21.9], [8.915, 8.76, 21.417], [4.805, 3.662, 19.767], [5.381, 2.198, 15.606], [0.941, 1.766, 21.612], [5.076, 7.012, 21.901], [3.375, 2.481, 17.834], [6.449, 6.812, 18.223], [9.479, 3.663, 17.392], [2.157, 6.171, 16.292], [3.019, 1.888, 14.132], [0.461, 2.825, 12.873], [6.395, 4.614, 15.993], [1.142, 10.254, 13.517], [5.278, 8.357, 17.679], [0.136, 8.812, 17.665], [9.321, 4.353, 13.147], [9.535, 0.938, 14.449], [1.086, 5.282, 11.048], [4.393, 8.878, 16.163], [4.403, 5.683, 17.587], [7.747, 8.092, 13.908], [6.888, 0.7, 16.484], [4.723, -0.047, 19.823], [0.097, 9.798, 15.656], [10.238, 6.136, 17.072], [2.862, 0.172, 13.583], [2.293, 3.777, 13.566], [0.51, 5.911, 15.458], [0.796, 7.618, 14.645]]}, "notes_on_the_results": {"known_limit": "Where our DFT code holds a lanthanide's 4f shell in the core, it uses pslibrary's PAW files with an added f projector. That projector was set by agreement with VASP, so a repeat in VASP isn't wholly independent. "}, "run_times": ["melt and quench of 2 cells with the learned potential PET-MAD, 64 runs (164 atoms): 3,037 to 5,929 s each on 4 vCPUs (AMD EPYC, Intel Xeon).", "r²SCAN relaxation in our DFT code, 127 runs (164 atoms): 94 to 840 s each on 16 vCPUs (AMD EPYC, Intel Xeon).", "HSE06 single point in our DFT code, 4 runs (164 atoms): 530 to 1,198 s each on 16 vCPUs (AMD EPYC, Intel Xeon)."]}